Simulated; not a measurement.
{"formula": "TiSnO4", "space_group": "Cm", "property": "lattice thermal conductivity", "of": {"temperature_K": 600}, "method": {"name": "the phonons' Boltzmann equation with three-phonon, four-phonon and isotope scattering, and wave-like tunnelling between branches, on forces from r²SCAN", "program": "The DFT code, phono3py 4.13 and FourPhonon 1.3, with our own scripts for the force constants", "known_error": "In our test of r²SCAN near 300 K on 7 crystals with such strongly damped phonons, it was typically a factor of 1.4 from the measured value, and mostly too low."}, "notes": ["The crystal is taken as perfectly ordered, and any mixing of its elements on one kind of site, as in a solid solution, would usually lower the conductivity, and greatly if their masses differ widely.", "The conductivity is a mean over directions, for the perfect lattice as it is at 0 K, whether or not that survives to this temperature.", "The force constants were fitted to the forces in 142 randomly displaced supercells, with Born charges found by perturbation theory with r²SCAN.", "The strongest bonds set the cubic forces' share, which says little of a loosely held atom.", "The carriers' medians are weighted by the heat that each mode carries, and that of the free path needn't be the product of the other two. These medians follow whichever modes still carry the heat, so more scattering can raise them.", "Branches are counted from the lowest at each wavevector.", "The phonons' mesh has 350 wavevectors, and a listed mode's share of the heat is that of all its equivalent wavevectors together. The modes nearest Γ also stand for the longer waves that the mesh misses, so their shares, and those of the lowest frequencies, depend on the mesh.", "Tunnelling between branches is in the conductivity, and is left out of the shares of the heat and of the medians.", "An element's sites are numbered in the order in which the structure lists them.", "Wavevectors q are in the reciprocal axes of the conventional cell.", "The values leave out spin–orbit coupling.", "The remaining notes are on the crystal's structure and ground state.", "The gap in r²SCAN is typically 20 to 30% too narrow, by our tests."], "caution": "Some of these results are doubtful; see the notes after them.", "structure": {"cell": {"a": 9.078, "b": 6.603, "c": 7.346, "beta": 112.33}, "sites": [["Ti", "2a", 0, 0, 0], ["Ti", "2a", 0.02, 0, 0.5073], ["Ti", "2a", 0.3414, 0, 0.8175], ["Sn", "2a", 0.343, 0, 0.317], ["Sn", "2a", 0.6761, 0, 0.1499], ["Sn", "2a", 0.6811, 0, 0.6532], ["O", "2a", 0.1153, 0, 0.7772], ["O", "2a", 0.2446, 0, 0.5303], ["O", "2a", 0.4383, 0, 0.1052], ["O", "2a", 0.5667, 0, 0.8463], ["O", "2a", 0.7909, 0, 0.4534], ["O", "2a", 0.9136, 0, 0.1893], ["O", "4b", 0.0144, 0.297, 0.4802], ["O", "4b", 0.1692, 0.1922, 0.1442], ["O", "4b", 0.351, 0.3019, 0.829]], "relaxed_in": "r²SCAN", "starting_structure": "a calculated one from the Materials Project"}, "values": {"conductivity_W_per_m_K": 4.5, "conductivity_by_axis_W_per_m_K": {"a": 4.3, "b": 5.1, "c": 3.7}, "principal_conductivities_W_per_m_K": [3.5, 5.0, 5.1], "isotopically_pure_conductivity_W_per_m_K": 4.6, "conductivity_in_100_nm_grains_W_per_m_K": 3.7, "conductivity_by_axis_within_one_100_nm_grain_W_per_m_K": {"a": 3.4, "b": 4.0, "c": 3.1}, "frequency_below_which_heat_is_carried_in_100_nm_grains_cm-1": {"50%": 90, "90%": 244}, "percent_of_heat_by_the_lowest_three_branches_in_100_nm_grains": 64, "lattice_thermal_diffusivity_mm2_per_s": 1.4, "isochoric_heat_capacity_MJ_per_m3_K": 3.36, "heat_carriers": {"median_free_path_nm": 17, "median_speed_km_per_s": 3.6, "median_lifetime_ps": 4.0, "percent_of_heat_capacity_that_carries_half_the_heat": 0.62}, "frequency_below_which_heat_is_carried_cm-1": {"50%": 77, "90%": 213}, "percent_of_heat_by_frequency_cm-1": {"0 to 50": 25, "50 to 100": 41, "100 to 150": 13, "150 to 200": 10, "200 to 250": 4, "250 to 300": 3, "over 300": 5}, "percent_of_heat_by_branch": {"1": 35, "2": 23, "3": 15, "4": 1, "5": 2, "6": 2, "7 to 54": 22}, "modes_that_carry_the_most_heat": [{"branch": 2, "at": "q = (0, 1/7, 0)", "equivalent_wavevectors": 2, "frequency_cm-1": 33, "speed_km_per_s": 4.4, "lifetime_ps": 39, "percent_of_heat": 3.8}, {"branch": 1, "at": "q = (0, 1/7, 0)", "equivalent_wavevectors": 2, "frequency_cm-1": 20, "speed_km_per_s": 2.8, "lifetime_ps": 91, "percent_of_heat": 3.6}, {"branch": 3, "at": "q = (1/5, 0, 0)", "equivalent_wavevectors": 2, "frequency_cm-1": 66, "speed_km_per_s": 8.3, "lifetime_ps": 8.6, "percent_of_heat": 3.3}, {"branch": 1, "at": "q = (1/5, 0, 0)", "equivalent_wavevectors": 2, "frequency_cm-1": 33, "speed_km_per_s": 4.2, "lifetime_ps": 30, "percent_of_heat": 3.0}, {"branch": 1, "at": "q = (1/5, 1/7, 0)", "equivalent_wavevectors": 4, "frequency_cm-1": 40, "speed_km_per_s": 3.7, "lifetime_ps": 19, "percent_of_heat": 2.5}, {"branch": 1, "at": "q = (1/5, 0, −1/5)", "equivalent_wavevectors": 2, "frequency_cm-1": 27, "speed_km_per_s": 2.7, "lifetime_ps": 49, "percent_of_heat": 2.3}, {"branch": 3, "at": "q = (1/5, 1/7, 0)", "equivalent_wavevectors": 4, "frequency_cm-1": 87, "speed_km_per_s": 7.7, "lifetime_ps": 4.0, "percent_of_heat": 2.3}, {"branch": 1, "at": "q = (1/5, 1/7, −1/5)", "equivalent_wavevectors": 4, "frequency_cm-1": 52, "speed_km_per_s": 3.9, "lifetime_ps": 14, "percent_of_heat": 2.3}], "heat_capacity_weighted_anharmonic_linewidth_percent_of_frequency": 5.0, "cubic_forces_at_classical_thermal_displacements_percent_of_harmonic": 20, "four_phonon_percent_of_heat_carrying_phonons_scattering": 12, "tunnelling_percent_of_conductivity": 22}, "ground_state": {"method": "r²SCAN", "program": "dft", "energy_above_hull_meV_per_atom": 34, "magnetic_order": "none"}, "notes_on_the_results": {"notes": ["The direction of the lowest principal value lies 22° from c.", "The conductivity would be 11% higher without four-phonon scattering, and unchanged in the relaxation-time approximation.", "Our own correction for the longest sound waves, which phono3py's mesh samples poorly, gives 13% of the conductivity.", "The grains' walls are taken to scatter every phonon. The conductivity in grains includes 1.0 W/(m K) of tunnelling, which was calculated again with the walls' scattering added to the modes' widths. The values by axis within one grain include tunnelling.", "Tunnelling isn't calculated again for the mean values without four-phonon scattering and with one isotope of each element, but is held at 1.0 W/(m K).", "By the fitted force constants, the lowest optical mode at Γ is 100 cm⁻¹, moving the atoms mostly along b, with 58% of its kinetic energy on Ti (32% on Ti1 and 23% on Ti3) and 36% on Sn (34% on Sn1); and the lowest mode of the waves that double the cell, at q = (0, 0, 1/2), is 74 cm⁻¹, moving the atoms mostly along b, with 48% of its kinetic energy on Sn (30% on Sn2 and 11% on Sn1), 40% on Ti (22% on Ti1 and 18% on Ti3) and 12% on O. A mode can be low because its atoms are heavy, so these shares needn't show which atom is held most loosely.", "At 600 K its phonons are strongly damped. Heat then also shifts their frequencies, which is left out, and can change the value by a third or more.", "A separate calculation of its harmonic spectrum, by frozen waves, found no imaginary mode at its own wavevectors.", "The remaining notes are on the crystal's structure and ground state.", "Another structure of this formula, one from the Materials Project in space group Cmmm, lies 9 meV per atom below the crystal."]}, "run_times": {"this_property": ["Drawing of randomly displaced supercells: 3 s on 4 vCPUs (AMD EPYC).", "r²SCAN single point, 34 runs: from 19 s (54 atoms, 4 k-points) to 33 s (54 atoms, 2×2×2 k-mesh) on 4 vCPUs (AMD EPYC), summing to 16 min.", "r²SCAN single point, 112 runs: from 9 s (72 atoms, 6 k-points) to 31 s (90 atoms, 12 k-points) on 16 vCPUs (AMD EPYC), summing to 29 min.", "r²SCAN DFPT permittivity and Born charges with their ground state (18 atoms, 75 k-points, further k-points of its own for the field's response): 32 s on 16 vCPUs (AMD EPYC).", "phono3py and FourPhonon, phonon Boltzmann transport with three-phonon scattering and randomly sampled four-phonon processes, after a fit of force constants to given forces (18 atoms, 350 three-phonon q-points): 16 min on 16 vCPUs (AMD EPYC).", "Together these used 13 vCPU-hours."]}}